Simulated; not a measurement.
{"material": "GaN with Lu on 33.3% of the cation sites, as a (0001) film at -2% biaxial strain", "wanted": "its permittivity, stiffness and piezoelectric constants", "series": ["GaN with 16 X on cation sites, in a cell of 48 formula units, as a film at -2% strain: the element X changes", "GaN with n Lu on cation sites, in a cell of 48 formula units, as a film at -2% strain: the number n changes", "GaN with 16 Lu on cation sites, in a cell of 48 formula units, as a film: the strain changes"], "method": "Plane-wave PAW DFT in our DFT code, at 0 K, in a neutral periodic cell of 48 formula units, Ga32Lu16N48, with a smooth cutoff centred at 570 eV (510 in HSE06). Structures were searched with the learned potential PET-MAD, and relaxed on the forces of r²SCAN+rVV10. The cations are in one fixed quasi-random arrangement. The film is a bulk cell with no surfaces, whose plane is held at this strain from the same composition's stress-free wurtzite phase (positive is tensile). Its height is free. Values in r²SCAN, PBEsol and LDA are each relaxed again in that functional, on its own lattice. Gaps are between the last filled and the first empty level on four k-points that include Γ, after a search for lower electronic states, and HSE06's are on the r²SCAN+rVV10 structures. Optical permittivities and Born charges are by perturbation theory, on k-points that our DFT code refines. The ions' harmonic response, the stiffness and the Berry phases are by finite differences on a shifted 2×2×2 k-mesh.", "definitions": "Permittivities are relative and at fixed strain, stiffnesses are at fixed field, and piezoelectric constants are the proper ones. All are those of one domain, with no part from moving walls, hopping defects or a change of phase. Axis 3 is c, from a cation to the anion that it bonds along c, and the tensors are averaged about it. d33f = e33/C33 and e31f = e31 − e33·C13/C33 are a clamped film's, kt² = e33²/(e33² + ε₀·ε33·C33), and the sound speed is the longitudinal one at open circuit. Stiffnesses are the slopes of the stress in the strained state, and C13 is that of σ3. The effective polar frequency is that at which one vibration with all the Born charges' strength would give the ions' part of the permittivity. The shifts are means along axis 3, for a field or a strain along it, and linearity is tested only there. Coordinations are Hoppe's effective ones.", "known_errors": ["Mean errors of r²SCAN+rVV10 against measurements at room temperature, with marks that were set beforehand: undoped wurtzites' stiffness, 5% on 15 values (mark 10%); undoped wurtzites' piezoelectric constants, 17% on 6 values (mark 20%); undoped wurtzites' static permittivity, 8% on 5 values (mark 15%); d33 in wurtzite alloys other than AlScN, 57% on 4 values (mark 30%), which misses; their gain in d33, 37% on 6 changes with doping (mark 50%); wurtzites' optical permittivity, 12% on 11 values (mark 10%) and 37% on 5 changes with doping (mark 50%), which misses.", "For GaN alone, the sizes were off by these amounts: static permittivity +0 to +1% (2 values); stiffness −2 to +5% (5 values); optical permittivity +1% (1 value).", "Most alloys' measured values are films' or resonators', and laboratories differ by up to about half, so that error may not all be the method's. Strained films, GaN's piezoelectric constants and hosts other than AlN, GaN and ZnO weren't checked against measurements.", "Against denser k-meshes, in three alloys, the semilocal permittivities, stiffnesses and e33 moved by 0.2% at most, and the shears' e by under 2%.", "In 8 polar cells VASP, along our DFT code's patterns of shifts, differed on average by 12.6% in the ions' part of ε33, 1.2% in e33 and 0.3% in C33.", "In 12 nitride alloys, the standard deviation between two or three quasi-random arrangements was 0 to 8% in e33, 1 to 12% in d33f and 0 to 5% in ε33."], "phases": {"wurtzite": {"static_permittivity_33": {"r²SCAN+rVV10": 11.9, "r²SCAN": 11.98, "PBEsol": 12.53, "LDA": 12.15}, "static_permittivity_11": {"r²SCAN+rVV10": 10.14, "r²SCAN": 10.18, "PBEsol": 10.72, "LDA": 10.44}, "optical_permittivity_33": {"r²SCAN+rVV10": 5.93, "r²SCAN": 5.9, "PBEsol": 6.46, "LDA": 6.36}, "optical_permittivity_11": {"r²SCAN+rVV10": 5.77, "r²SCAN": 5.74, "PBEsol": 6.28, "LDA": 6.2}, "e33_C_per_m2": {"r²SCAN+rVV10": 1.16, "r²SCAN": 1.08, "PBEsol": 1.1, "LDA": 1.16}, "e31_C_per_m2": {"r²SCAN+rVV10": -0.61, "r²SCAN": -0.59, "PBEsol": -0.58, "LDA": -0.6}, "e15_C_per_m2": {"r²SCAN+rVV10": -0.44, "r²SCAN": -0.41, "PBEsol": -0.41, "LDA": -0.43}, "d33f_pm_per_V": {"r²SCAN+rVV10": 4.38, "r²SCAN": 4.1, "PBEsol": 4.39, "LDA": 4.36}, "e31f_C_per_m2": {"r²SCAN+rVV10": -1.17, "r²SCAN": -1.09, "PBEsol": -1.12, "LDA": -1.18}, "thickness_coupling_kt2_percent": {"r²SCAN+rVV10": 4.6, "r²SCAN": 4.0, "PBEsol": 4.2, "LDA": 4.5}, "C33_GPa": {"r²SCAN+rVV10": 264, "r²SCAN": 262, "PBEsol": 251, "LDA": 267}, "C11_GPa": {"r²SCAN+rVV10": 274, "r²SCAN": 273, "PBEsol": 261, "LDA": 276}, "C12_GPa": {"r²SCAN+rVV10": 147, "r²SCAN": 143, "PBEsol": 140, "LDA": 150}, "C13_GPa": {"r²SCAN+rVV10": 128, "r²SCAN": 124, "PBEsol": 122, "LDA": 132}, "C44_GPa": {"r²SCAN+rVV10": 58, "r²SCAN": 59, "PBEsol": 55, "LDA": 57}, "sound_speed_along_c_km_per_s": {"r²SCAN+rVV10": 5.94, "r²SCAN": 5.93, "PBEsol": 5.79, "LDA": 5.89}, "gap_eV": {"r²SCAN+rVV10": 2.56, "r²SCAN": 2.56, "PBEsol": 2.12, "LDA": 2.31, "HSE06": 3.39}, "lattice_constants_A": {"r²SCAN+rVV10": [3.291, 5.372], "r²SCAN": [3.298, 5.387], "PBEsol": [3.292, 5.377], "LDA": [3.26, 5.328]}, "what_explains_them_in_r²SCAN+rVV10": {"c_over_a": 1.633, "mean_u": 0.3785, "least_and_most_buckling_of_a_column_A": [0.46, 0.77], "volume_per_cation_site_A3": 25.19, "density_g_per_cm3": 7.833, "by_element": {"Ga": {"coordination": 4.0, "bond_A": 1.954, "bader_charge_e": 1.63, "born_charge_11_33_e": [2.69, 2.8], "shift_against_N_pm_per_MV_per_cm": 0.26, "shift_against_N_pm_per_percent_of_strain": 0.58}, "Lu": {"coordination": 4.0, "bond_A": 2.152, "bader_charge_e": 1.93, "born_charge_11_33_e": [2.87, 3.07], "shift_against_N_pm_per_MV_per_cm": 0.34, "shift_against_N_pm_per_percent_of_strain": 2.11}, "N": {"coordination": 3.7, "bond_A": 1.997, "bader_charge_e": -1.73, "born_charge_11_33_e": [-2.75, -2.89]}}, "mean_stress_in_the_plane_GPa": -5.6, "effective_polar_frequency_11_33_per_cm": [529, 475], "ions'_part_of_the_permittivity_33": {"linear": 5.98, "between fields of ±1 MV/cm": 5.98}, "with_the_ions_clamped": {"e33_C_per_m2": -0.91, "C33_GPa": 374}, "ions'_part_of_e33_C_per_m2": {"linear": 2.07, "between strains of ±0.5%": 2.07}}}}, "changes": {"from": "GaN with Lu on 33.3% of the cation sites, as a (0001) film at 0% biaxial strain", "the wurtzite phase's static permittivity along c": {"r²SCAN+rVV10": -1.04, "r²SCAN": -1.0, "PBEsol": -1.09, "LDA": -1.04, "methods_agree_on_the_sign": "yes"}, "the wurtzite phase's e33, in C/m²": {"r²SCAN+rVV10": -0.59, "r²SCAN": -0.58, "PBEsol": -0.61, "LDA": -0.63, "methods_agree_on_the_sign": "yes"}, "the wurtzite phase's d33 with its plane clamped, in pm/V": {"r²SCAN+rVV10": -3.41, "r²SCAN": -3.3, "PBEsol": -3.64, "LDA": -3.57, "methods_agree_on_the_sign": "yes"}, "the wurtzite phase's thickness coupling kt², in %": {"r²SCAN+rVV10": -6.1, "r²SCAN": -5.7, "PBEsol": -6.0, "LDA": -6.4, "methods_agree_on_the_sign": "yes"}, "the wurtzite phase's C33, in GPa": {"r²SCAN+rVV10": 39, "r²SCAN": 37, "PBEsol": 38, "LDA": 41, "methods_agree_on_the_sign": "yes"}}, "r²SCAN+rVV10_structure_of_the_wurtzite_phase": {"cell_A": [[9.872, 0.0, 0.0], [0.0, 11.399, 0.0], [0.0, 0.0, 10.744]], "fractional_positions": {"Ga": "0.9980 0.0112 0.9957; 0.1672 0.2433 0.9980; 0.9974 0.1595 0.2470; 0.9932 0.0086 0.5016; 0.1527 0.2545 0.5015; 0.9942 0.1699 0.7493; 0.1638 0.4136 0.7506; 0.9925 0.6703 0.2607; 0.1557 0.9250 0.2578; 0.9912 0.4960 0.5112; 0.9938 0.6681 0.7442; 0.1590 0.9205 0.7486; 0.3330 0.1697 0.2608; 0.5079 0.4086 0.2559; 0.5125 0.2496 0.4956; 0.3356 0.4947 0.0077; 0.5009 0.7479 0.9951; 0.5131 0.9208 0.2581; 0.5128 0.7503 0.5054; 0.5054 0.9128 0.7422; 0.8312 0.2463 0.9932; 0.6727 0.1606 0.2594; 0.6764 0.9972 0.5016; 0.8333 0.2484 0.5044; 0.6742 0.1629 0.7421; 0.8323 0.4135 0.7470; 0.6582 0.5000 0.9958; 0.8391 0.9203 0.2576; 0.6788 0.5017 0.5060; 0.8309 0.7518 0.5061; 0.6733 0.6696 0.7447; 0.8397 0.9217 0.7436", "Lu": "0.1596 0.4074 0.2450; 0.9947 0.4918 0.9845; 0.1488 0.7574 0.0078; 0.1587 0.7533 0.4951; 0.3328 0.9958 0.0143; 0.5045 0.2547 0.0102; 0.3396 0.0026 0.4805; 0.3288 0.1616 0.7408; 0.5094 0.4153 0.7456; 0.3400 0.6716 0.2371; 0.3364 0.4945 0.4922; 0.3343 0.6706 0.7612; 0.6695 0.0000 0.9972; 0.8289 0.4107 0.2526; 0.8248 0.7535 0.9930; 0.6691 0.6703 0.2544", "N": "0.9974 0.0010 0.1834; 0.1655 0.2273 0.1812; 0.9939 0.1690 0.4337; 0.1451 0.4148 0.4438; 0.9995 0.0081 0.6847; 0.1472 0.2558 0.6831; 0.9991 0.1737 0.9342; 0.1826 0.4052 0.9382; 0.9942 0.5157 0.1832; 0.1515 0.7605 0.2127; 0.9795 0.6552 0.4429; 0.1463 0.9312 0.4349; 0.9985 0.4995 0.6983; 0.1527 0.7568 0.6986; 0.9914 0.6644 0.9217; 0.1539 0.9310 0.9306; 0.3372 0.0005 0.2255; 0.5052 0.2419 0.2125; 0.3301 0.1923 0.4442; 0.5265 0.4115 0.4390; 0.3326 0.9800 0.6841; 0.5150 0.2383 0.6763; 0.3301 0.1676 0.9414; 0.4950 0.4275 0.9426; 0.3463 0.4846 0.1942; 0.5104 0.7725 0.1733; 0.3504 0.6764 0.4399; 0.5262 0.9075 0.4373; 0.3220 0.4951 0.6908; 0.5159 0.7522 0.6847; 0.3315 0.6621 0.9699; 0.4985 0.9035 0.9231; 0.6738 0.0014 0.2017; 0.8335 0.2338 0.1784; 0.6740 0.1615 0.4419; 0.8339 0.4117 0.4550; 0.6716 0.9984 0.6863; 0.8337 0.2495 0.6868; 0.6740 0.1713 0.9226; 0.8097 0.4063 0.9305; 0.6548 0.4952 0.1777; 0.8451 0.7618 0.1943; 0.6725 0.6648 0.4543; 0.8384 0.9164 0.4428; 0.6859 0.5099 0.6852; 0.8349 0.7563 0.6901; 0.6506 0.6581 0.9278; 0.8482 0.9277 0.9235"}}, "run_times": ["one phase's search with PET-MAD, and its r²SCAN+rVV10 relaxations in our DFT code (96 atoms): 214 s on 4 vCPUs (AMD EPYC).", "one phase's search with PET-MAD, and its r²SCAN+rVV10 relaxations in our DFT code (96 atoms): 116 s on 8 vCPUs (AMD EPYC).", "one phase's r²SCAN+rVV10 relaxations in our DFT code as a clamped film, with starts and steps from PET-MAD (96 atoms): 173 s on 8 vCPUs (AMD EPYC).", "r²SCAN+rVV10 relaxations and responses to fields and strains, for 1 phase, in our DFT code (96 atoms): 4,846 s on 16 vCPUs (AMD EPYC).", "the phases relaxed again in r²SCAN, in our DFT code, with steps from PET-MAD (96 atoms): 102 s on 8 vCPUs (AMD EPYC).", "r²SCAN relaxations and responses to fields and strains, for 1 phase, in our DFT code (96 atoms): 3,306 s on 16 vCPUs (AMD EPYC).", "the phases relaxed again in PBEsol, in our DFT code, with steps from PET-MAD (96 atoms): 125 s on 8 vCPUs (Intel Xeon).", "PBEsol relaxations and responses to fields and strains, for 1 phase, in our DFT code (96 atoms): 2,191 s on 16 vCPUs (AMD EPYC).", "the phases relaxed again in LDA, in our DFT code, with steps from PET-MAD (96 atoms): 80 s on 8 vCPUs (AMD EPYC).", "LDA relaxations and responses to fields and strains, for 1 phase, in our DFT code (96 atoms): 3,474 s on 16 vCPUs (Intel Xeon).", "HSE06 single points in our DFT code, with a search for lower electronic states (96 atoms): 14 s on one H100."]}